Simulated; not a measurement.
{"property": "migration barrier of a dopant or an impurity", "host": "W", "host_structure": "bcc", "guest": "H", "defect": "interstitial H", "definition": "The highest point of the lowest path that was found on which the guest can travel without end in at least one direction, counted from the defect's lowest form (a form is a relaxed local minimum). As for diffusion in equilibrium, the path needn't pass through that form, though a guest that starts there has to get out of it first. The guest may take a host atom's site while that atom stays beside it (within 3.3 Å for the lowest form, unless the path has a lower one, and about 4.7 Å on the way). It leaves out the energy to form the defect, and any trapping at others.", "method": "Plane-wave PAW DFT in our DFT code, on the host's r²SCAN lattice, with the supercell fixed and all atoms free. Forms were relaxed from many starts and joined by climbing-image elastic bands, in r²SCAN at 420 eV, in 128 sites with 2×2×2 k-points. In all it took 16 relaxations and 13 bands in r²SCAN. r²SCAN's barrier is from single points on the deciding structures, at 520 eV with 4×4×4 k-points. It has no spin polarisation. There is no zero-point, thermal, spin–orbit or added dispersion term.", "known_errors": "r²SCAN missed 13 measured barriers of H, C, N and O in elemental metals by 0.18 eV on average (at worst 0.60 too high). No compound was checked. The search can miss a lower form or path. A second one, with other random starts and twice the effort, moved 3 of 97 barriers by over 0.1 eV. VASP, on the same structures, came within 0.02 eV of 18 r²SCAN barriers of closed-shell defects in hosts with a gap, on average, and 0.11 at worst.", "migration_barrier_eV": {"r2SCAN": 0.22}, "r2SCAN_barrier_is_for_travel": "in all three dimensions", "directions": {"about": "These are r²SCAN's as relaxed, and those by extent count from form A. Directions and planes are in the conventional cell, and stand for their equivalents, which together may span more dimensions than one path does. All but the lowest had a lighter search, and so are upper bounds.", "r2SCAN_barriers_by_extent_of_travel_eV": {"in all three dimensions": 0.21}}, "path": {"about": "Structures and energies here are r²SCAN's as relaxed, before the final single points, and energies count from form A. A letter stands for all of a form's copies by symmetry, and a hop may be taken either way. Up to five of the lowest forms are listed, with those on the path. Other atoms than those named may lie well off their sites.", "forms": {"A": {"r2SCAN_energy_eV": 0.0, "is": "H between the sites. Nearest to the guest are 4 W at 1.83 Å."}}, "hops": [{"hop": 1, "between": ["A", "A"], "largest_moves": "H by 1.1 Å", "r2SCAN_energies_along_it_eV": [0.0, 0.11, 0.21, 0.11, 0.0], "is_the_highest": true}], "a_sequence_of_hops_that_repeats": [1], "at_the_highest_saddle": "Nearest to the guest are 3 W at 1.77 to 1.79 Å."}, "r2SCAN_as_relaxed_by_sites_in_the_supercell_eV": {"128": 0.21}, "structures": {"about": "The cells are the host's r²SCAN ones. The atoms are those within 4.5 Å of the guest, in Å from it, as r²SCAN relaxed them. The saddle needn't lie beside the lowest form.", "space_group": "Im-3m (229)", "conventional_cell_ang": [[3.169, 0.0, 0.0], [0.0, 3.169, 0.0], [0.0, 0.0, 3.169]], "supercell_ang": [[0.0, 12.676, 0.0], [12.676, 0.0, 0.0], [0.0, 0.0, -12.676]], "lowest_form": ["H 0.00 0.00 0.00", "W 0.00 -1.64 -0.82", "W 0.00 1.64 -0.82", "W -1.64 0.00 0.82", "W 1.64 0.00 0.82", "W 1.59 0.00 -2.39", "W -1.59 0.00 -2.39", "W 0.00 1.59 2.39", "W 0.00 -1.59 2.39", "W 3.17 1.59 -0.79", "W 3.17 -1.59 -0.79", "W -3.17 1.59 -0.79", "W -3.17 -1.59 -0.79", "W 1.59 3.17 0.80", "W 1.59 -3.17 0.80", "W -1.59 3.17 0.80", "W -1.59 -3.17 0.80", "W 0.00 -1.59 -3.97", "W 0.00 1.59 -3.97", "W -1.59 0.00 3.97", "W 1.59 0.00 3.97", "W -1.59 3.18 -2.38", "W 1.59 3.18 -2.38", "W 1.59 -3.18 -2.38", "W -1.59 -3.18 -2.38", "W 3.18 -1.59 2.39", "W 3.18 1.59 2.39", "W -3.18 -1.59 2.39", "W -3.18 1.59 2.39"], "highest_saddle": ["H 0.00 0.00 0.00", "W -0.39 1.68 -0.39", "W -0.39 -1.68 -0.39", "W 1.27 0.00 1.27", "W 1.22 0.00 -1.96", "W -1.96 0.00 1.22", "W -1.96 0.00 -1.96", "W 2.80 1.59 -0.37", "W -0.37 1.59 2.80", "W 2.80 -1.59 -0.37", "W -0.37 -1.59 2.80", "W 1.22 3.18 1.22", "W 1.22 -3.18 1.22", "W -0.37 1.59 -3.54", "W -3.54 1.59 -0.37", "W -0.37 -1.59 -3.54", "W -3.54 -1.59 -0.37", "W 1.22 3.18 -1.96", "W -1.96 3.18 1.22", "W 1.22 -3.18 -1.96", "W -1.96 -3.18 1.22", "W -1.96 3.18 -1.96", "W -1.96 -3.19 -1.96", "W 2.81 1.59 2.81", "W 2.81 -1.59 2.81"]}, "warnings_in_any_run_including_those_set_aside": {"cutoff_below_recommended": "The cutoff of 420 eV is below the recommended 500 eV."}, "run_times": ["a stretch of the search, which is many r²SCAN relaxations and elastic bands, in our DFT code, 2 runs (129 atoms): 2,604 to 6,106 s each on 32 vCPUs (AMD EPYC).", "r²SCAN single point, at the higher cutoff and on the finer mesh, in our DFT code, 2 runs (129 atoms): 345 to 367 s each on 16 vCPUs (AMD EPYC).", "r²SCAN single point, at the higher cutoff and on the finer mesh, in our DFT code, 2 runs (129 atoms): 442 to 514 s each on 32 vCPUs (AMD EPYC)."]}